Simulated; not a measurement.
{"formula": "SrSi2B2O8", "space_group": "Pnma", "property": "electric field gradients and quadrupole couplings", "method": {"name": "r²SCAN", "program": "dft", "known_error": "In our tests on 74 crystals, 83 quadrupole couplings of various elements lay typically 10% from the measured ones, and within 25% four times in five, though small ones can be far off."}, "notes": ["The gradients are for atoms at rest. Vzz is the tensor's principal value of largest size. A coupling is the size of eQVzz/h, for the isotope's tabulated quadrupole moment Q (Stone, IAEA, INDC(NDS)-0833, 2021). A site's number counts its element's sites in the structure's order.", "The remaining notes are on the crystal's structure and ground state.", "The gap in r²SCAN is typically 20 to 30% too narrow, by our tests."], "structure": {"cell": {"a": 8.154, "b": 7.93, "c": 8.94}, "sites": [["Sr", "4c", 0.1127, 0.25, 0.0786], ["Si", "8d", 0.0611, 0.059, 0.6914], ["B", "8d", 0.235, 0.0819, 0.4158], ["O", "4c", 0.3048, 0.25, 0.4124], ["O", "4c", 0.4924, 0.25, 0.8268], ["O", "8d", 0.0895, 0.0726, 0.3213], ["O", "8d", 0.1344, 0.0359, 0.8594], ["O", "8d", 0.2007, 0.0176, 0.568]], "relaxed_in": "r²SCAN", "starting_structure": "a measured one from the Crystallography Open Database"}, "values": {"sites": {"Sr": {"Vzz_1e21_V_per_m2": 4.47, "asymmetry": 0.11, "isotope": "87Sr", "quadrupole_coupling_size_MHz": 33.0, "highest_NQR_line_MHz": 5.49}, "Si": {"Vzz_1e21_V_per_m2": 1.01, "asymmetry": 0.6}, "B": {"Vzz_1e21_V_per_m2": -0.41, "asymmetry": 0.43, "Vzz_axis": "towards a neighbouring O", "isotope": "11B", "quadrupole_coupling_size_MHz": 0.401, "highest_NQR_line_MHz": 0.207}, "O1": {"Vzz_1e21_V_per_m2": 10.0, "asymmetry": 0.4, "isotope": "17O", "quadrupole_coupling_size_MHz": 6.21, "highest_NQR_line_MHz": 1.81}, "O2": {"Vzz_1e21_V_per_m2": 8.08, "asymmetry": 0.28, "isotope": "17O", "quadrupole_coupling_size_MHz": 5.0, "highest_NQR_line_MHz": 1.48}, "O3": {"Vzz_1e21_V_per_m2": 9.38, "asymmetry": 0.44, "isotope": "17O", "quadrupole_coupling_size_MHz": 5.8, "highest_NQR_line_MHz": 1.68}, "O4": {"Vzz_1e21_V_per_m2": 8.49, "asymmetry": 0.52, "isotope": "17O", "quadrupole_coupling_size_MHz": 5.25, "highest_NQR_line_MHz": 1.5}, "O5": {"Vzz_1e21_V_per_m2": 9.09, "asymmetry": 0.5, "isotope": "17O", "quadrupole_coupling_size_MHz": 5.63, "highest_NQR_line_MHz": 1.61}}}, "ground_state": {"method": "r²SCAN", "program": "dft", "energy_above_hull_meV_per_atom": 0, "magnetic_order": "none"}, "notes_on_the_results": {"notes": ["By Löwdin's projections, B's p orbital along the axis of Vzz holds 0.60 electrons, and the two across it 0.58 each on average. These counts move charge from anions to cations, so they compare only between sites with like neighbours, and to about 0.03 electron. In our tests an imbalance of under 0.2 electron followed the gradient poorly."]}, "run_times": {"this_property": ["r²SCAN single point with electric field gradients (52 atoms, 72 k-points): 13 s on 16 vCPUs (AMD EPYC).", "r²SCAN single point (52 atoms, 72 k-points): 27 s on 16 vCPUs (AMD EPYC).", "Together these used 11 vCPU-minutes."]}}